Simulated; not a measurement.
{"formula": "GaTi4S8", "space_group": "F-43m", "property": "surface energy and work function", "of": {"face": "(1 1 1)", "terminations": ["Ga, with 4 S at 0.76 Å beneath it as cut", "Ti, with 3 S at 1.23 Å beneath it as cut"]}, "method": {"name": "r²SCAN on a slab", "program": "dft", "known_error": "In our r²SCAN tests on four faces of Fe and Ni, work functions were 0.25 to 1.0 eV too low, and Fe's mean surface energy matched measurement; other magnets' are untested."}, "notes": ["The slab was started in the crystal's magnetic order, and no other was tried at the face.", "The surface stress is rough: in our test on one face of a metal, it went from 0.8 to 1.9 N/m with the mesh and the thickness.", "The moments are sizes, for each element's outermost atoms, however deep those lie. Each is within a sphere whose radius is about 0.4 of its atom's shortest bond, so a change in that bond at the face changes the value by that alone.", "The cut breaks 6.9 Ti–S (2.56 Å) and 2.3 Ga–S (2.29 Å) bonds per nm², for the two new faces together.", "The slab's two sides differ, so its energy and stress are their means, and any pair of numbers is in the order of the terminations.", "The slab is bare and stoichiometric. A learned potential (PET-OMat) chose its cut and starting positions, from which r²SCAN relaxed it, with its middle held. A reconstruction may have been missed, and no other thickness was tried.", "The remaining notes are on the crystal's structure and ground state.", "Without a U, r²SCAN can turn an insulating sulfide or selenide with moments into a metal, as r²SCAN did GaV₄S₈ in our tests, though most such metals had no gap in HSE06 either.", "r²SCAN can give a metal moments that are too large, or that the real one lacks, and can choose the wrong order."], "caution": "Some of these results are doubtful; see the notes after them.", "structure": {"cell": {"a": 9.999}, "sites": [["Ga", "4a", 0, 0, 0], ["Ti", "16e", 0.3874, 0.3874, 0.3874], ["S", "16e", 0.1324, 0.1324, 0.1324], ["S", "16e", 0.6241, 0.6241, 0.6241]], "relaxed_in": "r²SCAN", "starting_structure": "a calculated one from the Materials Project", "slab": {"atoms": 52, "thickness_A": 11.5, "surface_cell": {"a": 7.07, "b": 12.25, "gamma": 90.0}}}, "values": {"mean_surface_energy_J_per_m2": 0.63, "work_function_eV": [5.36, 3.09], "mean_tensile_surface_stress_averaged_over_directions_N_per_m": -0.1, "outer_atoms_move_out_from_slab_middle_A": [{"Ga": -1.0}, {"Ti": -0.37}], "moment_within_spheres_of_topmost_atoms_μB": [{"Ti": 0.36}, {"Ti": 0.79}], "their_moment_within_spheres_in_the_crystal_μB": [{"Ti": 0.47}, {"Ti": 0.47}]}, "ground_state": {"method": "r²SCAN", "program": "dft", "energy_above_hull_meV_per_atom": 0, "magnetic_order": "antiferromagnetic"}, "notes_on_the_results": {"notes": ["Relaxing moves Ga atoms by up to 1.0 Å, so the values are of a face that has rearranged, and may no longer end as it was cut."]}, "run_times": {"this_property": ["The learned potential PET-OMat, first guess at the structure, which DFT may not use (26 atoms): 11 s on 4 vCPUs (AMD EPYC).", "The learned potential PET-OMat, screening and relaxations of candidate slabs, 4 runs: from 84 s (at most 96 atoms, 1 face) to 5.6 min (at most 166 atoms, 2 faces) on 16 vCPUs, summing to 11 min.", "r²SCAN relaxation in a fixed cell, 3 runs (52 atoms, spin-polarised, cell with vacuum): from 2.1 min (18 k-points, 5 steps) to 5.0 min (24 k-points, 6 steps) on 16 vCPUs (AMD EPYC), summing to 11 min.", "r²SCAN single point, 6 runs (spin-polarised): from 57 s (26 atoms, 448 k-points) to 3.2 min (52 atoms, 48 k-points, cell with vacuum) on 16 vCPUs (AMD EPYC), summing to 13 min.", "Together these used 9.2 vCPU-hours.", "These runs were for 3 cuts of its faces together."]}}